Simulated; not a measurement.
{"material": "amorphous Nb₀.₆Zr₀.₄O₂.₃ on 4H-SiC", "family": "amorphous insulators on GaN and silicon carbide", "design": {"channel": "4H-SiC", "host": "Nb", "guest": "Zr", "share": 0.4, "nitrogen": 0}, "what": "one cell of amorphous Nb₀.₆Zr₀.₄O₂.₃", "formula": "Nb18Zr12O69", "method": "Quenched from the melt with the learned potential PET-MAD, which also gave the vibrations, and relaxed with its cell in r²SCAN (our DFT code). The gap with vibrations is from one snapshot, so its difference from the gap at rest is noisy. A gap is at Γ. It passes over one filled level for every 20 anions, and up to as many empty ones that are spread over fewer than ten atoms. The number of empty levels that are passed over is 3 in r²SCAN, 3 in HSE06, and in dielectric-dependent PBE0 3 at rest and 0 in the snapshot. So those four gaps may not all end on the same level. With no empty level passed over in each, and the same filled ones, the gaps would be 3.40, 4.43, 5.15 and 4.77 eV. Our DFT code is version 0.2.0, and VASP is version 6.6.1, in our patched build r10. PET-MAD gives forces in two ways, as the gradient of its energy and by a quicker direct prediction, which needn't agree with it. This cell was quenched with the gradient, and the glasses in the method's own check against measurements with the direct forces. The optical permittivity is from r²SCAN in VASP.", "check_against_measurements": {"summary": "Barriers for holes were compared with 18 photoemission values from three groups, mostly of simple oxides on GaN. A change of insulator within one group's values was 0.63 eV off, against 1.03 eV for predicting no change, but among the metal oxides alone it was hardly better than predicting no change. Barriers for electrons failed the same check (1.6 eV off, no better than no change), and oxynitrides, the interface's own dipole and the other properties are unchecked.", "properties": {"barrier for holes": {"bar": "missed, with an error in a change of 0.63 eV, where 0.5 was allowed and predicting no change gives 1.03", "least_change_taken_as_resolved": "0.65 eV"}}, "failed": {"barrier for electrons": "an error in a change of 1.63 eV, against a bar of 0.50 and 1.60 for predicting no change"}}, "known_limit": "Against 12 measured cases on GaN and SiC, ten of this method's conduction edges were within about 0.8 eV, as often high as low. MgO's was about 3 eV too low, and that of an oxide of Al and Ti 1.5 eV too high. So a change in the barrier for electrons between insulators was no better than predicting none.", "caveats": ["By our own rule, a cell is partly crystallised if its cations' strongest Bragg peak is over half a perfect crystal's. Glassy ones have 0.15 to 0.4 of it, and some lie between.", "The hybrid's gaps of these glasses can miss those of real films by about 2 eV either way. Silica's is 9.9 eV against a measured 8.9 (Afanas'ev and Stesmans, 2000), and MgO's barriers on GaN are 2.3 eV for holes and 0.1 for electrons, against a measured 1.2 and 2.8 (Supardan and colleagues, 2019)."], "quench_ps": 14.1, "partly_crystallised": false, "density_g_cm3": 3.935, "optical_permittivity_zz": 4.074, "gap_ev": {"r2scan": 3.779, "hse06": 4.832, "dielectric_dependent_pbe0": 5.557, "dielectric_dependent_pbe0_with_vibrations": 4.765}, "cations": {"Nb": {"anions_around": 5.5, "median_bond_angstrom": 1.939}, "Zr": {"anions_around": 5.333, "median_bond_angstrom": 2.083}}, "largest_force_left_ev_angstrom": 0.05, "structure_from_learned_potential": {"lattice_angstrom": [[11.775, 0.0, 0.0], [0.0, 11.775, 0.0], [0.0, 0.0, 11.775]], "sites_fractional": [["Nb", 0.1931, 0.603, 0.7952], ["O", 0.7177, 0.7652, 0.4005], ["O", 0.9292, 0.2817, 0.8038], ["O", 0.854, 0.5098, 0.8457], ["Nb", 0.9377, 0.5333, 0.2223], ["Zr", 0.034, 0.86, 0.5359], ["Zr", 0.8076, 0.6334, 0.5], ["Nb", 0.2364, 0.5565, 0.0987], ["O", 0.0113, 0.4804, 0.3883], ["O", 0.3672, 0.9571, 0.6404], ["O", 0.1871, 0.9139, 0.5105], ["Zr", 0.9338, 0.4316, 0.7101], ["O", 0.8783, 0.6502, 0.3217], ["O", 0.4792, 0.3655, 0.8593], ["O", 0.987, 0.2705, 0.0464], ["Zr", 0.5726, 0.8611, 0.3554], ["Zr", 0.3453, 0.719, 0.2974], ["O", 0.4346, 0.3882, 0.4006], ["Nb", 0.5341, 0.5349, 0.3682], ["O", 0.3421, 0.5502, 0.241], ["O", 0.6359, 0.9204, 0.0043], ["O", 0.0849, 0.5546, 0.1708], ["O", 0.6297, 0.9281, 0.5177], ["O", 0.1421, 0.7596, 0.7967], ["O", 0.4151, 0.8629, 0.212], ["Nb", 0.0617, 0.3297, 0.4446], ["O", 0.2395, 0.6334, 0.6194], ["O", 0.5199, 0.7512, 0.6391], ["Zr", 0.8393, 0.8309, 0.3015], ["Nb", 0.091, 0.9083, 0.8257], ["Nb", 0.0292, 0.2172, 0.9044], ["O", 0.8401, 0.4978, 0.595], ["O", 0.5543, 0.463, 0.2322], ["O", 0.1455, 0.9028, 0.0147], ["Nb", 0.3384, 0.9703, 0.4804], ["Nb", 0.449, 0.5369, 0.8633], ["O", 0.3771, 0.1374, 0.5036], ["Nb", 0.6737, 0.0371, 0.0996], ["O", 0.3156, 0.0446, 0.1063], ["O", 0.7851, 0.1552, 0.1901], ["Nb", 0.4106, 0.6403, 0.6209], ["O", 0.5485, 0.939, 0.7623], ["O", 0.4026, 0.8268, 0.4389], ["O", 0.175, 0.2569, 0.8604], ["O", 0.2036, 0.4262, 0.4658], ["O", 0.8901, 0.3843, 0.2135], ["Zr", 0.5887, 0.295, 0.9771], ["O", 0.0209, 0.0617, 0.9071], ["O", 0.5263, 0.6897, 0.3084], ["O", 0.0109, 0.9266, 0.6896], ["O", 0.1656, 0.591, 0.9525], ["O", 0.41, 0.1415, 0.8266], ["Zr", 0.136, 0.5889, 0.4821], ["O", 0.2683, 0.0102, 0.334], ["O", 0.9952, 0.691, 0.5291], ["Zr", 0.3125, 0.8787, 0.0673], ["Nb", 0.7594, 0.5553, 0.9574], ["O", 0.3602, 0.6635, 0.7955], ["O", 0.9562, 0.8568, 0.9233], ["O", 0.8364, 0.9844, 0.044], ["O", 0.753, 0.7149, 0.9389], ["O", 0.3275, 0.313, 0.6315], ["O", 0.4067, 0.6015, 0.4644], ["O", 0.4821, 0.0112, 0.3706], ["O", 0.074, 0.5248, 0.7202], ["O", 0.0111, 0.078, 0.1612], ["Zr", 0.3996, 0.3773, 0.2126], ["O", 0.9741, 0.2331, 0.3458], ["Nb", 0.6491, 0.8569, 0.6523], ["Nb", 0.3862, 0.073, 0.2452], ["O", 0.0045, 0.3231, 0.5863], ["Nb", 0.401, 0.9854, 0.7951], ["O", 0.6681, 0.5368, 0.4438], ["Nb", 0.9236, 0.2172, 0.1941], ["O", 0.7492, 0.7304, 0.6218], ["O", 0.9633, 0.8333, 0.1755], ["O", 0.389, 0.8844, 0.9215], ["Zr", 0.7802, 0.8753, 0.9131], ["O", 0.387, 0.5559, 0.0059], ["O", 0.2882, 0.4638, 0.8145], ["Zr", 0.3291, 0.2944, 0.7948], ["O", 0.3521, 0.2262, 0.2867], ["O", 0.6683, 0.1493, 0.9816], ["O", 0.256, 0.4008, 0.1132], ["O", 0.2618, 0.7228, 0.138], ["O", 0.5401, 0.0747, 0.1708], ["O", 0.7026, 0.41, 0.0092], ["O", 0.8506, 0.5761, 0.0935], ["Nb", 0.9963, 0.9438, 0.0716], ["O", 0.9262, 0.9088, 0.419], ["O", 0.701, 0.9196, 0.2433], ["Nb", 0.3263, 0.2818, 0.4746], ["O", 0.7633, 0.9155, 0.7524], ["O", 0.4771, 0.2914, 0.0928], ["O", 0.193, 0.6968, 0.3777], ["O", 0.2225, 0.9873, 0.8041], ["O", 0.4784, 0.519, 0.6827], ["O", 0.1798, 0.2194, 0.4425], ["O", 0.5998, 0.5681, 0.8919]]}, "structure_after_r2scan": {"lattice_angstrom": [[11.649, -0.018, -0.069], [-0.018, 11.737, 0.041], [-0.069, 0.041, 11.949]], "sites_fractional": [["Nb", 0.1925, 0.6018, 0.7939], ["O", 0.7198, 0.7682, 0.4003], ["O", 0.9274, 0.2796, 0.8028], ["O", 0.8586, 0.5108, 0.8465], ["Nb", 0.9395, 0.5379, 0.2211], ["Zr", 0.0322, 0.8608, 0.5389], ["Zr", 0.8116, 0.6354, 0.4979], ["Nb", 0.2378, 0.5579, 0.0952], ["O", 0.0103, 0.481, 0.3881], ["O", 0.3704, 0.9494, 0.6393], ["O", 0.1866, 0.9115, 0.5135], ["Zr", 0.9305, 0.4297, 0.7096], ["O", 0.8798, 0.6526, 0.3212], ["O", 0.4779, 0.362, 0.8645], ["O", 0.9888, 0.2717, 0.0433], ["Zr", 0.573, 0.8631, 0.3593], ["Zr", 0.3446, 0.7204, 0.2957], ["O", 0.4342, 0.3876, 0.4012], ["Nb", 0.5334, 0.5358, 0.3698], ["O", 0.3448, 0.5513, 0.2411], ["O", 0.6312, 0.9192, 0.0106], ["O", 0.0876, 0.5565, 0.1706], ["O", 0.6284, 0.9288, 0.5191], ["O", 0.1338, 0.7553, 0.7956], ["O", 0.4114, 0.8676, 0.2138], ["Nb", 0.0582, 0.3286, 0.4447], ["O", 0.2389, 0.6292, 0.6201], ["O", 0.5261, 0.7463, 0.6377], ["Zr", 0.8415, 0.8326, 0.3004], ["Nb", 0.085, 0.9064, 0.825], ["Nb", 0.0296, 0.2175, 0.9036], ["O", 0.8375, 0.5016, 0.597], ["O", 0.5564, 0.4633, 0.2375], ["O", 0.1426, 0.9001, 0.0117], ["Nb", 0.3397, 0.9691, 0.4823], ["Nb", 0.4489, 0.5352, 0.8641], ["O", 0.3774, 0.136, 0.5063], ["Nb", 0.6699, 0.0374, 0.1032], ["O", 0.3082, 0.0455, 0.1095], ["O", 0.7849, 0.1581, 0.1848], ["Nb", 0.4125, 0.6371, 0.6219], ["O", 0.5497, 0.9272, 0.7678], ["O", 0.4035, 0.8261, 0.4376], ["O", 0.1761, 0.2563, 0.8582], ["O", 0.203, 0.4238, 0.464], ["O", 0.8932, 0.3884, 0.2083], ["Zr", 0.593, 0.3018, 0.9834], ["O", 0.0216, 0.0612, 0.905], ["O", 0.5253, 0.6919, 0.3107], ["O", 0.0069, 0.9282, 0.6895], ["O", 0.1662, 0.5872, 0.9506], ["O", 0.4105, 0.1362, 0.8179], ["Zr", 0.1381, 0.5883, 0.4803], ["O", 0.265, 0.0074, 0.3375], ["O", 0.9979, 0.6901, 0.5278], ["Zr", 0.3111, 0.8813, 0.0667], ["Nb", 0.7657, 0.5576, 0.9572], ["O", 0.3607, 0.6636, 0.7938], ["O", 0.95, 0.8578, 0.9223], ["O", 0.8335, 0.9871, 0.0404], ["O", 0.7478, 0.7166, 0.9302], ["O", 0.3299, 0.3137, 0.6305], ["O", 0.4069, 0.5993, 0.468], ["O", 0.481, 0.0137, 0.3728], ["O", 0.0734, 0.5206, 0.7218], ["O", 0.0105, 0.0788, 0.1559], ["Zr", 0.4002, 0.3761, 0.2156], ["O", 0.9762, 0.2345, 0.3392], ["Nb", 0.6529, 0.8565, 0.6513], ["Nb", 0.3813, 0.0709, 0.2477], ["O", 0.9986, 0.3243, 0.5831], ["Nb", 0.4016, 0.9793, 0.7934], ["O", 0.6691, 0.54, 0.4443], ["Nb", 0.9253, 0.22, 0.1891], ["O", 0.7599, 0.7382, 0.6169], ["O", 0.9616, 0.8345, 0.1736], ["O", 0.39, 0.8863, 0.925], ["Zr", 0.7718, 0.8794, 0.9115], ["O", 0.3888, 0.556, 0.0047], ["O", 0.2892, 0.4618, 0.8132], ["Zr", 0.331, 0.291, 0.7921], ["O", 0.3496, 0.2248, 0.2891], ["O", 0.6611, 0.1505, 0.9858], ["O", 0.2573, 0.402, 0.1145], ["O", 0.263, 0.7226, 0.1361], ["O", 0.536, 0.0747, 0.1726], ["O", 0.714, 0.4131, 0.015], ["O", 0.8545, 0.5863, 0.0933], ["Nb", 0.9939, 0.9442, 0.0691], ["O", 0.9287, 0.9094, 0.4178], ["O", 0.701, 0.9228, 0.2449], ["Nb", 0.3261, 0.2813, 0.4767], ["O", 0.7642, 0.9215, 0.7515], ["O", 0.4828, 0.2945, 0.099], ["O", 0.1933, 0.6962, 0.3755], ["O", 0.222, 0.9789, 0.8029], ["O", 0.4797, 0.5159, 0.686], ["O", 0.1776, 0.2174, 0.4474], ["O", 0.6017, 0.5606, 0.8941]]}, "run_times": ["r²SCAN and HSE06 on the channel's crystal in our DFT code (8 atoms): 8 s on 16 vCPUs (Intel Xeon).", "melt and quench of the insulator on the channel with PET-MAD, 10 runs (279 atoms): 775 to 1,324 s each on 16 vCPUs (AMD EPYC, Intel Xeon).", "r²SCAN relaxation of the stack in our DFT code, 10 runs (375 atoms): 200 to 402 s each on 16 vCPUs (AMD EPYC, Intel Xeon).", "melt, quench and vibrations of the glass with PET-MAD, on its energy's gradient, 6 runs (99 atoms): 1,923 to 4,288 s each on 4 vCPUs (AMD EPYC, Intel Xeon).", "r²SCAN relaxation of the glass in our DFT code, 6 runs (99 atoms): 137 to 793 s each on 16 vCPUs (AMD EPYC).", "levels of the glass in our DFT code, once with HSE06 and twice with dielectric-dependent PBE0, 6 runs (99 atoms): 227 to 463 s each on 16 vCPUs (AMD EPYC)."]}